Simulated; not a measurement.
{"formula": "Sc2RhAu", "space_group": "P4/mmm", "property": "relaxed structure and formation energy", "method": {"name": "r²SCAN", "program": "our DFT code", "known_error": "On alloys and other crystals with few anions or none in our tests, it missed measured formation enthalpies by 0.05 eV per atom and volumes by 1.5% on average. Its competing phases and elements may have used any of our builds. Put on one zero, their energies agreed within 0.13 meV per atom in nine of ten, but about one magnetic run in fifty ended in another state."}, "notes": ["The values with spin–orbit coupling rest on a further run, with no atom moved. All the others leave it out. In our tests on six compounds, our DFT code and VASP differed by 0.01 eV per atom on average in the coupling's effect on the formation energy.", "The hull is built from a list of measured and predicted phases of these elements, in the same method. Most of those were relaxed by a learned potential and then loosely by DFT, which in a few left the potential's cell as it was.", "In our tests the cohesive energies of 22 transition metals missed by 0.4 eV per atom on average, and a compound carries its elements' errors in proportion.", "The states at the Fermi level are averaged over about 0.1 eV.", "The formation energy is relative to hcp Sc (ferromagnetic in r²SCAN, unlike the real metal; the moments lower that metal by about 40 meV per Sc atom), fcc Rh and fcc Au.", "Our list of phases has no other structure of this formula, so none was compared."], "values": {"formation_energy_eV_per_atom": -0.941, "energy_above_hull_meV_per_atom": 27, "cohesive_energy_eV_per_atom": 5.17, "band_gap_eV": 0.0, "states_at_fermi_level_per_eV_per_atom": 0.58, "unenhanced_sommerfeld_coefficient_mJ_per_K2_per_mol_of_atoms": 1.38, "density_g_per_cm3": 9.0, "volume_Å3_per_atom": 17.98, "magnetic_order": "none", "formation_energy_with_spin_orbit_eV_per_atom": -0.956, "band_gap_with_spin_orbit_eV": 0.0, "states_at_fermi_level_with_spin_orbit_per_eV_per_atom": 0.59, "dimensions_of_bonding": 3, "is_polar": false, "nearest_neighbours_Å": {"Sc–Rh": 2.8, "Sc–Au": 2.92}, "neighbours": {"Sc": "4 Rh at 2.80 Å, 4 Au at 2.92 Å and 6 Sc (1 at 3.21, 4 at 3.25 and 1 at 3.60 Å)", "Rh": "8 Sc at 2.80 Å and 4 Rh at 3.25 Å", "Au": "8 Sc at 2.92 Å and 4 Au at 3.25 Å"}, "shortest_distances_of_other_pairs_Å": {"Rh–Au": 3.4}, "lowest_mixture_of_other_formulas": [{"formula": "ScRh", "space_group": "Pm-3m", "share_of_atoms": 0.5, "formation_energy_eV_per_atom": -1.075, "structure_is_from": "the Materials Project"}, {"formula": "ScAu", "space_group": "Cmcm", "share_of_atoms": 0.5, "formation_energy_eV_per_atom": -0.86, "structure_is_by_analogy": true}], "energy_above_that_mixture_meV_per_atom": 27}, "structure": {"cell": {"a": 3.251, "c": 6.805}, "sites": [["Sc", "2g", 0, 0, 0.2357], ["Rh", "1c", 0.5, 0.5, 0], ["Au", "1d", 0.5, 0.5, 0.5]], "relaxed_in": "r²SCAN", "before_relaxation": {"source": "a calculated one from the Alexandria database", "space_group": "Pmmm", "cell": {"a": 3.252, "b": 3.411, "c": 6.595}, "sites": [["Sc", "2q", 0, 0, 0.2362], ["Rh", "1f", 0.5, 0.5, 0], ["Au", "1h", 0.5, 0.5, 0.5]]}}, "notes_on_the_results": {"notes": ["DFT reaches this structure both by itself and after a learned potential has taken the relaxation's first steps. No distortion of lower symmetry was looked for, except any that an order of spins or orbitals brings, so the crystal may be unstable against one.", "The crystal's relaxation began in space group Pmmm with 4 atoms in the primitive cell, and ended within 0.03 Å of the higher symmetry of space group P4/mmm.", "The ScAu in the mixture lies 5 meV per atom below a measured form, which is in space group Pm-3m (COD 1510291).", "No lower state came from starting with parallel or opposed spins."]}, "run_times": {"relaxation_and_ground_state": ["The learned potential PET-MAD, first guess at the structure, which DFT may not use (4 atoms): 10 s on 4 vCPUs (AMD EPYC).", "Our DFT code, r²SCAN single point, 13 runs: from 5 s (4 atoms, 432 k-points, light settings) to 17 s (8 atoms, 216 k-points, spin-polarised, light settings) on 4 vCPUs (AMD EPYC), summing to 2.2 min.", "Our DFT code, r²SCAN relaxation, 2 runs (4 atoms): 11 s (196 k-points, 6 steps) and 25 s (512 k-points, 11 steps) on 4 vCPUs (AMD EPYC).", "Our DFT code, r²SCAN relaxation (4 atoms, 2,940 k-points, 7 steps): 22 s on 16 vCPUs (AMD EPYC).", "Our DFT code, r²SCAN single point with band energies (4 atoms, 600 k-points, bands at 472 k-points): 10 s on 4 vCPUs (AMD EPYC).", "Our DFT code, r²SCAN single point with density of states (4 atoms, 1,944 k-points): 21 s on 4 vCPUs (AMD EPYC).", "Our DFT code, r²SCAN+SOC single point with density of states (4 atoms, 1,944 k-points): 27 s on 16 vCPUs (AMD EPYC).", "Together these used 27 vCPU-minutes."]}}